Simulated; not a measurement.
{"formula": "ThFe4P12", "space_group": "Im-3", "property": "Seebeck coefficient against doping and temperature", "of": {"carriers": "electrons"}, "method": {"name": "Boltzmann equation at a constant relaxation time, on HSE06's bands with spin–orbit coupling, as our own script fitted them to its levels and r²SCAN's", "program": "The DFT code and BoltzTraP2 26.3.1", "known_error": "In our tests on 16 doped crystals with gaps under 1 eV in r²SCAN, it missed 66 measured coefficients by 20 μV/K in the median, and nine in ten by under 70."}, "notes": ["BoltzTraP2 interpolated the bands from 343 k-points that symmetry leaves distinct, and misses further points near the edges by about 2 meV.", "Each mass is that of one parabolic band with as many electrons and the same conductivity or Seebeck coefficient. Those are of the electrons alone, and count the undoped crystal's own among them.", "While one sign of carrier conducts, the coefficient depends on how the relaxation time changes with energy, and not on its length. The second set of values has scattering in proportion to the density of states, which in doped crystals missed measurements by more, nearly always falling short, and sometimes had the wrong sign.", "Doping only moves the Fermi level in the static crystal's bands, which is crude at 10²¹ per cm³. Phonon drag and polarons are left out, and whether the crystal can be so doped or so heated isn't calculated."], "caution": "Some of these results are doubtful; see the notes after them.", "values": {"net_doping_per_cm3": [1e+18, 1e+19, 1e+20, 1e+21], "seebeck_coefficient_microvolt_per_K": {"300 K": [-729, -531, -334, -145], "600 K": [-785, -586, -388, -188], "900 K": [-612, -608, -412, -212]}, "seebeck_coefficient_with_scattering_by_density_of_states_microvolt_per_K": {"300 K": [-694, -496, -301, -136], "600 K": [-774, -586, -388, -197], "900 K": [535, -474, -415, -218]}, "conductivity_over_relaxation_time_1e18_per_ohm_m_s": {"300 K": [0.035, 0.35, 3.5, 34], "600 K": [0.031, 0.31, 3.1, 30], "900 K": [0.034, 0.28, 2.8, 27]}, "undoped_seebeck_coefficient_microvolt_per_K": {"600 K": 350, "900 K": 230}, "undoped_seebeck_coefficient_with_scattering_by_density_of_states_microvolt_per_K": {"600 K": 824, "900 K": 537}, "undoped_conductivity_over_relaxation_time_1e18_per_ohm_m_s": {"600 K": 0.00053, "900 K": 0.026}, "undoped_carriers_of_each_sign_per_cm3": {"600 K": 4200000000000000.0, "900 K": 2.2e+17}, "fermi_level_above_the_conduction_band_bottom_eV": {"300 K": [-0.16, -0.1, -0.04, 0.04], "600 K": [-0.37, -0.25, -0.13, 0.01], "900 K": [-0.58, -0.41, -0.23, -0.03]}, "conductivity_mass_in_electron_masses": {"300 K": [0.8, 0.8, 0.8, 0.84], "600 K": [0.9, 0.9, 0.9, 0.94], "900 K": [1.0, 1.0, 1.0, 1.0]}, "seebeck_mass_in_electron_masses": {"300 K": [6.2, 6.2, 6.2, 5.8], "600 K": [4.8, 4.8, 4.7, 4.3], "900 K": [3.8, 3.8, 3.8, 3.5]}, "highest_power_factor_over_relaxation_time_1e10_W_per_m_K2_s": {"300 K": 72, "600 K": 110, "900 K": 120}, "doping_at_that_power_factor_per_cm3": {"300 K": 8e+20, "600 K": 1e+21, "900 K": 1e+21}, "seebeck_coefficient_at_that_power_factor_microvolt_per_K": {"300 K": -166, "600 K": -188, "900 K": -212}, "gap_of_these_bands_eV": 1.05}, "structure": {"cell": {"a": 7.781}, "sites": [["Th", "2a", 0, 0, 0], ["Fe", "8c", 0.25, 0.25, 0.25], ["P", "24g", 0, 0.1517, 0.3516]], "relaxed_in": "r²SCAN", "starting_structure": "a measured one from the Crystallography Open Database"}, "ground_state": {"method": "r²SCAN", "program": "dft", "energy_above_hull_meV_per_atom": 0, "magnetic_order": "none"}, "notes_on_the_results": {"notes": ["The bands are r²SCAN's, corrected by a fit to HSE06's own levels at 46 k-points. Near the edges the fit misses a point that is left out of it by about 18 meV, on average.", "The bands have a gap of 1.05 eV, against a gap of 0.77 eV in r²SCAN with spin–orbit coupling. HSE06 places f bands only roughly, so these results would be unreliable if the narrow f bands of Th lay near a band edge, which this calculation doesn't tell.", "Within 0.3 eV of their bottom, the conduction bands have minima at a point near k = (0.44, 0, 0) (6 valleys), at P (2 valleys, 0.10 eV higher) and at Γ (one valley, 0.21 eV higher). Here k is in the reciprocal axes of the conventional cell. Near the conduction band's bottom the fit misses one of HSE06's own levels by 85 meV, so a valley there may be only the fit's, and the electrons' masses and coefficients may be well off. Valleys with a barrier of under 15 meV between them count as one.", "The undoped crystal's own electrons and holes change the coefficient by 10 μV/K or more up to 10¹⁸ per cm³ at 900 K, and the second set's often at heavier doping and lower temperature too. Those values hang on the gap, and on giving electrons and holes the same relaxation time.", "The undoped values hang on the gap, and the coefficient above all on the assumption that electrons and holes have the same relaxation time. At 600 K they hold only for a perfect crystal, since a real one's defects can outnumber so few carriers. At 600 K the coefficient can be tens of μV/K off, since the sums count no state over 18 kT from the Fermi level. At 300 K the gap is too wide for the sums to give them.", "The highest power factor is sought among the dopings of 10¹⁷ to 10²¹ per cm³ that give the coefficient the carriers' own sign, and leave the Fermi level within 0.5 eV of the gap. At 600 and 900 K it is still rising at one of those limits.", "The remaining notes are on the crystal's structure and ground state.", "At its size, the gap in r²SCAN is typically 20 to 40% too narrow, by our tests, and can be under half the real one."]}, "run_times": {"this_property": ["r²SCAN+SOC single point with band energies, 8 runs (17 atoms, 5×5×5 k-mesh): from 9 s (bands at 12 k-points) to 82 s (bands at 64 k-points) on 16 vCPUs, summing to 5.4 min.", "Gaussian-process model of a hybrid's correction to the bands, 4 runs: 1 to 2 s each on 4 vCPUs (AMD EPYC), summing to 7 s.", "HSE06+SOC single point with band energies, 4 runs (17 atoms, 3×3×3 k-mesh, light settings): from 3.0 min (bands at 9 k-points) to 4.2 min (bands at 12 k-points) on 16 vCPUs (Intel Xeon), summing to 14 min.", "BoltzTraP2, band interpolation and Boltzmann transport (17 atoms, 8 bands, 343 irreducible k-points): 4 s on 4 vCPUs (AMD EPYC).", "BoltzTraP2, band interpolation and search for valleys (17 atoms, 8 bands, 343 irreducible k-points): 2 s on 4 vCPUs (AMD EPYC).", "Together these used 5.2 vCPU-hours."]}}